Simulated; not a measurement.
{"formula": "C5H6AgClN2O4", "space_group": "P-1", "property": "band gap", "method": {"name": "HSE06, without phonons or spin–orbit coupling, but for the values that name the coupling", "program": "dft"}, "notes": ["Coordinates of k are in the reciprocal axes of the conventional cell."], "structure": {"cell": {"a": 4.991, "b": 8.864, "c": 9.461, "alpha": 93.17, "beta": 97.54, "gamma": 100.96}, "sites": [["Ag", "1a", 0, 0, 0], ["Ag", "1h", 0.5, 0.5, 0.5], ["C", "2i", 0.0312, 0.1967, 0.3619], ["C", "2i", 0.0272, 0.3895, 0.1942], ["C", "2i", 0.1155, 0.2567, 0.2377], ["C", "2i", 0.1439, 0.5467, 0.7275], ["C", "2i", 0.1398, 0.7321, 0.5659], ["O", "2i", 0.1664, 0.7992, 0.1898], ["O", "2i", 0.3991, 0.056, 0.8424], ["O", "2i", 0.4267, 0.2395, 0.6691], ["O", "2i", 0.4832, 0.6763, 0.084], ["N", "2i", 0.2306, 0.6064, 0.6098], ["N", "2i", 0.274, 0.1843, 0.1565], ["H", "2i", 0.0967, 0.0949, 0.4009], ["H", "2i", 0.0925, 0.4423, 0.1006], ["H", "2i", 0.2147, 0.4438, 0.759], ["H", "2i", 0.2071, 0.7751, 0.4688], ["H", "2i", 0.3776, 0.2522, 0.0896], ["H", "2i", 0.397, 0.1205, 0.2098], ["Cl", "2i", 0.4557, 0.7942, 0.1911]], "relaxed_in": "r²SCAN+rVV10", "starting_structure": "a measured one from the Crystallography Open Database"}, "values": {"band_gap_eV": 4.07, "gap_type": "indirect, but nearly direct", "valence_top_at": "zone-boundary point k = (0.5, −0.5, 0)", "conduction_bottom_at": "zone-boundary point k = (−0.5, 0.5, 0.5)", "least_direct_gap_eV": 4.1, "least_direct_gap_at": "zone-boundary point k = (0.5, −0.5, 0)", "band_gap_with_spin_orbit_eV": 4.05}, "ground_state": {"method": "r²SCAN+rVV10", "program": "dft", "energy_above_hull_meV_per_atom": 631, "band_gap_eV": 3.03, "magnetic_order": "none"}, "notes_on_the_results": {"notes": ["The gap with spin–orbit coupling is HSE06's, less the 0.02 eV that the coupling takes from the gap in r²SCAN on this structure."], "on_the_method": {"known_error": "In our tests on crystals other than halides to which it gave 4 to 6 eV, HSE06 missed 14 measured band gaps by 0.4 eV on average, nearly always too narrow, and 28 edges of absorption by as much, either way."}}, "run_times": {"this_property": ["HSE06 single point with band energies (38 atoms, 16 k-points, bands at 4 k-points): 31 s on 16 vCPUs (AMD EPYC).", "r²SCAN single point, 2 runs (38 atoms): 8 s (30 k-points) and 16 s (108 k-points) on 16 vCPUs (AMD EPYC).", "r²SCAN single point with band energies, 3 runs (38 atoms, 30 k-points): from 12 s (bands at 60 k-points) to 26 s (bands at 101 k-points) on 16 vCPUs (AMD EPYC), summing to 52 s.", "r²SCAN+SOC single point with band energies (38 atoms, 30 k-points, with a search for the band edges over many further k-points): 25 s on 16 vCPUs (AMD EPYC).", "Together these used 35 vCPU-minutes.", "Of these, the runs added for a study of the band edges with spin–orbit coupling (methods run: r²SCAN, r²SCAN+SOC) used 27 vCPU-minutes.", "A calculation may also rest on runs that weren't added for it."]}}